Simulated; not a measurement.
{"formula": "Ca5Sn2As", "space_group": "I4/mcm", "property": "electric field gradients and quadrupole couplings", "method": {"name": "r²SCAN", "program": "dft", "known_error": "In our tests on 74 crystals, none a known magnet or with a U, 83 quadrupole couplings lay typically 10% from the measured ones, but small ones can be far off, and in four salts with nearly degenerate d orbitals Fe's Mössbauer splittings were mostly 1.6 to 3 times too large."}, "notes": ["The gradients are for atoms at rest. Vzz is the tensor's principal value of largest size. A coupling is the size of eQVzz/h, for the isotope's tabulated quadrupole moment Q (Stone, IAEA, INDC(NDS)-0833, 2021). A site's number counts its element's sites in the structure's order.", "Spin–orbit coupling is left out, which can move the gradients at and beside Sn. In our tests it moved some heavy elements' by next to nothing, and Bi's in Bi₂Se₃ by over half.", "The gradients are those of the magnetic state, whose order, uneven filling of the orbitals or slight distortion can give a site a gradient or an asymmetry that the structure's symmetry forbids. Where it makes a site's atoms differ, the largest is given. An NQR line leaves out the hyperfine field of that order, which would split it."], "caution": "Some of these results are doubtful; see the notes after them.", "values": {"sites": {"Ca1": {"Vzz_1e21_V_per_m2": 5.49, "asymmetry": 0.0, "isotope": "43Ca", "quadrupole_coupling_size_MHz": 5.42, "highest_NQR_line_MHz": 1.16}, "Ca2": {"Vzz_1e21_V_per_m2": 0.71, "asymmetry": 0.06, "isotope": "43Ca", "quadrupole_coupling_size_MHz": 0.705, "highest_NQR_line_MHz": 0.151}, "Sn": {"Vzz_1e21_V_per_m2": 20.3, "asymmetry": 0.41}, "As": {"Vzz_1e21_V_per_m2": -0.67, "asymmetry": 0.0, "Vzz_axis": "along c (towards a neighbouring Ca)", "isotope": "75As", "quadrupole_coupling_size_MHz": 5.04, "highest_NQR_line_MHz": 2.52}}}, "structure": {"cell": {"a": 8.015, "c": 14.829}, "sites": [["Ca", "4c", 0, 0, 0], ["Ca", "16l", 0.17, 0.67, 0.1485], ["Sn", "8h", 0.3729, 0.8729, 0], ["As", "4a", 0, 0, 0.25]], "relaxed_in": "r²SCAN", "starting_structure": "a guess, made by putting other elements into a known structure and scaling its cell"}, "ground_state": {"method": "r²SCAN", "program": "dft", "energy_above_hull_meV_per_atom": 93, "magnetic_order": "ferromagnetic", "kind_of_order_is_decided_in_this_method": false}, "notes_on_the_results": {"notes": ["By Löwdin's projections, As's p orbital along the axis of Vzz holds 1.43 electrons, and the two across it 1.42 each on average. These counts move charge from anions to cations, so they compare only between sites with like neighbours, and to about 0.03 electron. In our tests an imbalance of under 0.2 electron followed the gradient poorly.", "At Ca1, Ca2 and Sn, a coarser mesh of k-points may change the gradient by up to a quarter, or by 0.04 × 10²¹ V/m² where it is small.", "The remaining notes are on the crystal's structure and ground state.", "The magnetic order is undecided, since a rougher run with opposed spins, which are slight within the atomic spheres, ended near or below parallel spins and wasn't followed up. DFT often gives a metal weak moments that the real one lacks, so this one's may not be real."]}, "run_times": {"this_property": ["r²SCAN single point with electric field gradients, 2 runs (16 atoms, spin-polarised): 57 s (200 k-points) and 67 s (432 k-points) on 16 vCPUs (AMD EPYC).", "r²SCAN single point (16 atoms, 200 k-points, spin-polarised): 43 s on 16 vCPUs (AMD EPYC).", "Together these used 45 vCPU-minutes."]}}